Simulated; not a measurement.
{"formula": "CaNb3Se6", "space_group": "P6_3/mcm", "property": "optical response and colour of a metal", "method": {"name": "r²SCAN", "program": "dft", "known_error": "In our tests on 21 metals, its reflectance near 633 nm missed the measured one by 4 percentage points in the median, but by 19 to 28 in copper, TiN and AuAl₂, and in an earlier test by 38 in VN."}, "notes": ["The spectrum is that of independent particles, without local fields or spin–orbit coupling. The free electrons' damping isn't calculated, but taken as 0.1 eV. The transitions between bands are smeared by 0.1 eV, and their lifetimes, which would smooth peaks and dips, are left out.", "A reflectance is a flat surface's at normal incidence, and the colour is that of its mirror reflection in daylight. They and ε are means over polarisations. The film is free-standing and has that mean ε, and the sunlight is AM1.5G. The sphere is far smaller than the wavelength, and a value for a range is a mean over photon energy.", "The lowest plasmon is taken as the first energy at which ε₁ rises through zero with an ε₂ under 2, or under 5 if that zero is sharp. The strongest peak of energy loss can lie far higher."], "values": {"unscreened_plasma_energy_of_free_electrons_eV": 2.01, "least_unscreened_plasma_energy_over_polarisations_eV": 1.16, "polarisation_of_plasmon_and_onset": "across c", "lowest_plasmon_eV": 0.68, "interband_onset_eV": null, "width_of_clear_window_above_plasmon_eV": 1.02, "reflectance_percent": {"450 nm": 38, "550 nm": 40, "633 nm": 37, "650 nm": 36}, "permittivity_at_633_nm": {"ε1": 16, "ε2": 5.7}, "interband_ε2": {"0.5 eV": 0.07, "0.75 eV": 0.0, "1 eV": 0.0, "1.25 eV": 0.06, "1.5 eV": 0.25, "2 eV": 6.6, "3 eV": 9.0, "5 eV": 11}, "colour_CIELAB": {"L*": 69, "a*": -3, "b*": 1, "C*": 3}, "sunlight_absorbed_by_an_opaque_piece_percent": 68, "daylight_through_a_10_nm_film_percent": 34, "width_of_hyperbolic_range_eV": 0.1, "absorption_of_a_small_sphere_in_water_um2_per_um3": {"400 to 700 nm": 8.7, "700 to 1350 nm": 0.36}, "mean_interband_ε2_from_800_to_2500_nm": 0.06}, "structure": {"cell": {"a": 6.074, "c": 14.845}, "sites": [["Ca", "2b", 0, 0, 0], ["Nb", "2a", 0, 0, 0.25], ["Nb", "4c", "1/3", "2/3", 0.25], ["Se", "12k", 0.3373, 0, 0.1388]], "relaxed_in": "r²SCAN", "starting_structure": "a guess, made by putting other elements into another crystal's structure, and relaxing or resizing it with learned potentials"}, "ground_state": {"method": "r²SCAN", "program": "dft", "energy_above_hull_meV_per_atom": 0, "magnetic_order": "none"}, "notes_on_the_results": {"notes": ["The free electrons' plasma energy is 2.01 eV (2.3 across c and 1.2 along c). The plasmon is given for light polarised across c, where the crystal conducts best. With the transitions between bands, the lowest plasmon lies at 0.68 eV, where that polarisation's ε₁ rises through zero and ε₂, with the free electrons' part, is 1.6. By axis, the lowest plasmons are: 0.68 eV across c and 0.50 eV along c.", "Up to 8 eV, the mean ε₂ of the transitions between bands has local peaks of 13 at 2.4 eV and 13 at 4.2 eV. For light polarised across c, the ε₂ of the transitions between bands is already over 1 at 0.3 eV, the lowest energy that is looked at, so no onset is given. But it falls under 1 higher up. Counting only energies below 5 eV, it stays there longest from 0.35 eV, and that stretch ends at 1.71 eV. It stays under 1 from the plasmon up to 1.71 eV, which is a clear window of 1.02 eV.", "At 633 nm, by axis, ε is 20 + 8.0i across c and 9.0 + 1.1i along c. Depending on the polarisation, it reflects 43% across c and 25% along c, a contrast of 17 points by the unrounded values.", "Between 0.5 and 5 eV, a small sphere of it in water absorbs with its most prominent peak at 3.16 eV, where its cross-section for each volume is 44 μm² per μm³ and ε is −1.6 + 4.4i for the polarisation that absorbs most. The sphere's plasmon needs ε₁ near −3.5 and a small ε₂.", "From 0.53 eV to 0.63 eV the crystal is hyperbolic: ε₁ is negative for one polarisation and positive for another, and in both larger in size than ε₂. The loss matters least at 0.56 eV, where ε is −5.9 + 3.0i across c and 1.8 + 0.75i along c. Its lower end is set by the positive ε₁, and just beyond it ε is 0.69 + 0.93i along c. Its upper end is set by the negative ε₁, and just beyond it ε is −1.8 + 2.0i across c."]}, "run_times": {"this_property": ["r²SCAN single point with independent-particle optics (20 atoms, 147 k-points, 318 bands, k·p interpolation between the k-points): 2.4 min on 4 vCPUs (AMD EPYC)."]}}